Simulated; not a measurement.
{"formula": "LiTi2O4", "space_group": "Fd-3m", "property": "relaxed structure and ground state", "method": {"name": "PBE", "program": "dft", "in_general": "The crystal is relaxed with density functional theory in a plane-wave PAW code, using PBE, a GGA functional, with spin. DFT starts from a learned potential's guess (PET-MAD or PET-OMat) where that lies near the starting structure, and from the starting structure too where the guess goes far. A few collinear magnetic orders are tried wherever a moment survives, and the relaxation keeps the starting symmetry unless such an order lowers it. All this is at 0 K, for perfectly ordered crystals, without zero-point energy, spin–orbit coupling, a Hubbard U or long-range dispersion forces."}, "structure": {"origin_choice": 2, "cell": {"a": 8.443}, "sites": [["Li", "8a", 0.125, 0.125, 0.125], ["Ti", "16d", 0.5, 0.5, 0.5], ["O", "32e", 0.2625, 0.2625, 0.2625]], "relaxed_in": "PBE", "starting_structure": "a measured one from the Crystallography Open Database", "before_relaxation": {"space_group": "Fd-3m", "origin_choice": 2, "cell": {"a": 8.391}, "sites": [["Li", "8a", 0.125, 0.125, 0.125], ["Ti", "16d", 0.5, 0.5, 0.5], ["O", "32e", 0.265, 0.265, 0.265]]}}, "values": {"volume_Å3_per_atom": 10.75, "density_g_per_cm3": 3.68, "formation_energy_eV_per_atom": -2.856, "band_gap_eV": 0.0, "magnetic_order": "none"}, "measured": ["Measured at an unlisted temperature: a = 8.391 Å (Deschanvres et al., Materials Research Bulletin, 1971; COD 1001100). The relaxed volume is 1.9% larger. In the measured cell, the relaxed fractional coordinates put every atom within 0.04 Å of its measured place."], "notes_on_the_results": {"notes": ["Relaxed LiTi₂O₄: space group Fd-3m, 14 atoms in the primitive cell, 10.75 Å³ per atom, 3.68 g/cm³", "Neighbours: Li has 4 O at 2.01 Å [LiO₄ tetrahedron]. Ti has 6 O at 2.01 Å [TiO₆ octahedron, angles 84 to 96°]. O has 3 Ti at 2.01 Å and 1 Li at 2.01 Å. The shortest Ti–Ti distance is 2.99 Å, Li–Ti 3.50 Å and Li–Li 3.66 Å.", "Formation energy: −2.856 eV per atom, from bcc Li (space group Im-3m), hcp Ti (space group P6_3/mmc) and O₂ molecules.", "Magnetism: no moments. No lower state came from starting with parallel or opposed spins. The first, coarse run had moments, which died in the relaxation.", "Band gap (PBE): none, so it is a metal. The density of states at the Fermi level, averaged over about 0.1 eV, is 0.45 per eV per atom."]}, "run_times": {"this_calculation": ["PBE single point, 10 runs: from 3 s (14 atoms, 5×5×5 k-mesh, light settings) to 10 s (28 atoms, 64 k-points, spin-polarised, light settings) on 4 vCPUs (AMD EPYC), summing to 52 s.", "PBE relaxation, 2 runs (14 atoms, 7×7×7 k-mesh, spin-polarised, 6 steps): 6 to 7 s each on 16 vCPUs (AMD EPYC).", "PBE single point with band energies (14 atoms, 7×7×7 k-mesh, bands at 68 k-points): 6 s on 4 vCPUs (AMD EPYC).", "Together these used 7.3 vCPU-minutes."]}}